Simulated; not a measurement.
{"material": "amorphous SiO₂/largely crystalline HfO₂ with an oxide layer of 50% Cs and 50% Sc", "family": "dipole layers between amorphous silica and largely crystalline hafnia", "design": {"dopant": "Cs", "codopant": "Sc", "share": 50}, "added_cations_1e14_per_cm2": {"Cs": 3.63, "Sc": 3.63}, "method": "Learned potentials made this structure. NEP89 quenched the two films, and PET-MAD relaxed them, and then, with every mass set to 25 u, melted the middle of the stack at 5000 K, held it at 3200 K for 4.5 ps, cooled it to 1400 K in 9 ps and then to 100 K, and relaxed it. r²SCAN at 500 eV (PAW, Γ point, dipole correction) then relaxed it for up to 12 steps, towards 0.12 eV/Å. Atoms tagged 0 stayed where the potentials put them, and those tagged 2 moved as one body. The undoped stacks' and crystalline oxides' values were calculated beforehand in the DFT code, with the same PAW files. A threshold shift is the vacuum step of a blank, which is the same stack with a layer of HfO₂, less this stack's.", "check_against_measurements": "This method missed its check: for six elements, differences between mean shifts were 0.32 V off, where 0.25 was allowed and predicting no change gives 0.44. That supports a large change's direction, and not its size. The other quantities are unchecked. No measured shift was compared for Cs. Measured with Sc alone, in other stacks: −0.05 V for a whole film of its oxide, with fixed charge taken out (Adachi et al., ECS Transactions 11(4), 157, 2007).", "limits": "There is no silicon channel, gate metal or fixed charge, and the layer was put at the interface by hand. The potentials have no explicit long-range electrostatics. PET-MAD's energies favour large dipoles more than r²SCAN's do, so it probably exaggerates differences between layers. The slab's free faces can set its gap. The melt's height is fixed by an assumed volume for each oxide, which the added thickness mostly repeats.", "note": "This is one small glass. Its step scatters from glass to glass by 0.6 to 1.2 V, depending on the layer, so only the mean of many is a prediction. A state's shares are as the DFT code divides it among the atoms, and another division would give other shares.", "zero_of_the_shifts": "The blank only adds HfO₂ to HfO₂, which should shift nothing, yet its vacuum step lies 0.26 ± 0.05 V from that of the stack with no layer, for an unknown cause. So the zero of these shifts is unsure by about that much, and those from the blank were mostly more negative than the measured ones.", "threshold_shift_of_all_cells_V": {"mean": -1.004, "standard_error": 0.094, "cells": 127, "mean_from_the_stack_with_no_layer": -0.738}, "r2SCAN": {"vacuum_step_hafnia_less_silica_eV": -1.123, "slab_gap_eV": 3.775, "highest_filled_state_shares": {"O": 0.95, "Si": 0.01, "Hf": 0.02, "Sc": 0.01, "Cs": 0.01}, "lowest_empty_state_shares": {"O": 0.44, "Si": 0.0, "Hf": 0.56, "Sc": 0.0, "Cs": 0.0}, "threshold_shift_V": -0.022, "largest_force_left_eV_per_angstrom": 0.094, "dopants": {"Cs": {"effective_coordination_number": 6.11, "oxygen_bond_angstrom": 3.189, "share_of_its_oxygens_on_Si": 0.77, "share_of_its_oxygens_on_Hf": 0.38}, "Sc": {"effective_coordination_number": 4.73, "oxygen_bond_angstrom": 2.066, "share_of_its_oxygens_on_Si": 0.47, "share_of_its_oxygens_on_Hf": 0.53}}, "Si_O_Si_bridges": 41, "oxygens_on_one_Si": 13, "O_O_bonds": 0}, "structure_from_the_learned_potentials": {"cell_angstrom": [10.5, 10.5, 29.0], "elements": "O O O O O O O O O Si O O Si Si O Si Si Si O O O O O O O Si O O O O O Si O O O O O O O O O O Si Si Si O Si O O O Si O O O Si Si O O Si Si Si O Si O Si Si O O Si O Si Si O Hf O O Hf Hf Hf O O Hf Hf O O O O Hf O O O O Hf Hf Hf Hf Hf O O O O Hf Hf O O O Hf O Hf O O O Hf Hf O O Hf O O Hf O Hf O O O Hf Hf O O O O O O Hf O O O O O O O O O O O O O Sc O Cs Cs O Sc Sc O Sc O O Cs Cs", "tags": "0110111011010100010100100010011100100001110011011111110100010000010011112111221212211112112211111122211222221222112122222212122111112212221211111111111111111111", "positions_angstrom": [[2.528, 2.356, 7.57], [2.551, 8.014, 10.728], [9.513, 0.922, 9.901], [9.384, 2.866, 5.297], [1.616, 3.277, 13.187], [0.17, 7.142, 10.0], [9.476, 2.917, 11.68], [5.701, 1.542, 7.955], [5.273, 1.669, 10.435], [1.787, 6.893, 9.778], [9.777, 0.232, 5.567], [2.151, 5.425, 10.299], [1.121, 2.605, 8.344], [8.912, 2.266, 10.403], [4.651, 5.591, 5.027], [5.046, 5.304, 8.181], [5.757, 1.38, 6.342], [10.029, 9.936, 9.512], [10.267, 6.33, 7.382], [5.198, 0.242, 12.721], [6.161, 8.542, 7.685], [0.676, 4.146, 8.187], [6.433, 8.531, 10.357], [8.3, 8.687, 6.015], [2.06, 7.514, 8.168], [2.782, 2.344, 5.951], [3.88, 2.487, 12.36], [6.246, 7.569, 5.242], [6.214, 5.723, 7.15], [9.093, 9.163, 10.609], [1.167, 9.86, 9.582], [9.666, 6.128, 10.816], [2.756, 3.814, 5.263], [6.211, 10.37, 5.868], [7.545, 2.598, 9.679], [10.495, 1.789, 7.502], [9.468, 9.701, 8.021], [2.093, 6.323, 5.858], [4.251, 1.66, 5.729], [4.095, 9.272, 9.177], [1.179, 2.446, 9.933], [10.402, 5.462, 12.044], [6.706, 8.83, 6.188], [8.045, 3.649, 5.883], [2.728, 9.513, 10.1], [3.789, 3.378, 14.837], [3.29, 5.213, 5.846], [7.806, 8.665, 12.822], [3.027, 2.233, 17.203], [4.927, 6.668, 9.125], [2.934, 2.512, 13.702], [5.464, 4.014, 9.086], [3.118, 0.214, 11.097], [8.219, 6.784, 11.125], [1.117, 7.121, 6.897], [4.394, 1.096, 11.668], [1.428, 1.684, 5.302], [7.371, 4.934, 5.055], [9.78, 4.975, 8.149], [3.312, 3.635, 16.414], [6.162, 5.963, 5.544], [6.855, 2.518, 5.907], [9.676, 9.382, 6.45], [8.59, 4.231, 7.323], [10.389, 1.69, 5.871], [5.395, 8.268, 9.087], [3.717, 4.89, 7.376], [0.492, 8.458, 6.205], [7.06, 8.408, 14.31], [9.254, 5.007, 9.666], [5.959, 2.47, 9.253], [7.824, 8.349, 11.231], [3.502, 9.152, 23.973], [1.876, 6.361, 19.535], [10.303, 10.377, 20.347], [3.087, 8.955, 15.655], [1.753, 2.751, 23.543], [1.754, 8.0, 23.54], [0.711, 2.965, 17.501], [7.005, 6.711, 23.909], [5.134, 9.699, 18.711], [3.502, 5.336, 22.442], [5.253, 8.0, 23.541], [7.261, 8.221, 20.225], [7.378, 9.759, 15.178], [4.345, 2.896, 19.664], [6.983, 4.919, 20.209], [0.007, 0.087, 22.442], [0.557, 8.053, 19.622], [1.566, 4.146, 19.171], [0.001, 3.902, 23.966], [5.252, 9.467, 22.153], [2.388, 2.664, 20.158], [6.479, 10.196, 17.014], [5.236, 4.748, 19.072], [9.106, 7.582, 20.028], [5.282, 1.052, 19.628], [6.969, 4.812, 17.644], [0.004, 6.712, 23.909], [3.505, 1.462, 23.915], [1.754, 4.216, 22.151], [6.976, 6.753, 17.1], [3.68, 8.288, 17.475], [8.756, 9.471, 22.149], [1.756, 1.489, 21.961], [8.757, 6.742, 21.955], [8.753, 2.749, 23.536], [0.004, 9.154, 23.967], [8.722, 0.802, 19.463], [7.0, 3.9, 23.962], [5.25, 1.488, 21.955], [7.004, 1.461, 23.906], [8.707, 4.596, 18.854], [1.725, 9.8, 19.685], [5.253, 6.739, 21.957], [7.004, 0.434, 20.425], [5.252, 2.75, 23.536], [8.753, 4.219, 22.148], [8.759, 1.491, 21.953], [0.003, 5.336, 22.441], [1.756, 6.738, 21.957], [7.004, 0.084, 22.44], [3.156, 8.166, 19.792], [3.503, 3.903, 23.968], [5.339, 6.746, 18.615], [7.002, 5.336, 22.44], [3.503, 0.085, 22.446], [10.131, 5.665, 20.148], [8.355, 10.115, 17.979], [2.433, 6.741, 17.71], [6.416, 1.509, 18.091], [5.698, 8.278, 16.734], [1.756, 9.464, 22.149], [8.755, 8.002, 23.537], [3.377, 0.426, 20.383], [3.503, 6.711, 23.912], [0.004, 1.461, 23.912], [5.251, 4.217, 22.146], [3.582, 5.4, 20.31], [7.004, 9.152, 23.966], [9.226, 2.662, 19.059], [0.601, 1.382, 16.33], [9.75, 4.338, 17.204], [8.597, 6.807, 18.259], [1.318, 1.492, 19.092], [2.725, 0.984, 14.239], [1.812, 4.219, 16.332], [2.433, 0.557, 16.26], [4.44, 4.462, 17.202], [6.777, 2.925, 15.344], [4.637, 5.854, 12.185], [7.625, 7.107, 15.202], [1.006, 3.881, 11.406], [5.337, 8.061, 20.162], [5.511, 8.179, 13.95], [4.453, 9.841, 14.371], [4.949, 0.422, 15.949], [2.308, 9.778, 17.855], [10.025, 0.582, 13.745], [0.412, 6.429, 15.24]]}, "structure_after_r2SCAN": {"cell_angstrom": [10.5, 10.5, 29.0], "elements": "O O O O O O O O O Si O O Si Si O Si Si Si O O O O O O O Si O O O O O Si O O O O O O O O O O Si Si Si O Si O O O Si O O O Si Si O O Si Si Si O Si O Si Si O O Si O Si Si O Hf O O Hf Hf Hf O O Hf Hf O O O O Hf O O O O Hf Hf Hf Hf Hf O O O O Hf Hf O O O Hf O Hf O O O Hf Hf O O Hf O O Hf O Hf O O O Hf Hf O O O O O O Hf O O O O O O O O O O O O O Sc O Cs Cs O Sc Sc O Sc O O Cs Cs", "tags": "0110111011010100010100100010011100100001110011011111110100010000010011112111221212211112112211111122211222221222112122222212122111112212221211111111111111111111", "positions_angstrom": [[2.528, 2.356, 7.57], [2.504, 8.046, 10.724], [9.499, 0.942, 9.899], [9.384, 2.866, 5.297], [1.347, 3.37, 13.079], [0.106, 7.251, 9.964], [9.357, 3.001, 11.62], [5.701, 1.542, 7.955], [5.26, 1.737, 10.438], [1.722, 6.95, 9.763], [9.777, 0.232, 5.567], [2.038, 5.475, 10.272], [1.121, 2.605, 8.344], [8.861, 2.278, 10.357], [4.651, 5.591, 5.027], [5.046, 5.304, 8.181], [5.757, 1.38, 6.342], [9.997, 9.946, 9.519], [10.267, 6.33, 7.382], [5.136, 0.575, 12.812], [6.161, 8.542, 7.685], [0.676, 4.146, 8.187], [6.319, 8.613, 10.314], [8.3, 8.687, 6.015], [2.06, 7.514, 8.168], [2.782, 2.344, 5.951], [3.617, 2.62, 12.169], [6.246, 7.569, 5.242], [6.214, 5.723, 7.15], [9.006, 9.215, 10.599], [1.138, 9.896, 9.593], [9.588, 6.238, 10.768], [2.756, 3.814, 5.263], [6.211, 10.37, 5.868], [7.536, 2.605, 9.573], [10.495, 1.789, 7.502], [9.468, 9.701, 8.021], [2.093, 6.323, 5.858], [4.251, 1.66, 5.729], [4.014, 9.273, 9.092], [1.145, 2.453, 9.928], [10.294, 5.604, 12.023], [6.706, 8.83, 6.188], [8.045, 3.649, 5.883], [2.702, 9.535, 10.08], [3.496, 3.513, 14.652], [3.29, 5.213, 5.846], [7.623, 8.692, 12.738], [2.658, 2.413, 16.982], [4.889, 6.679, 9.102], [2.681, 2.617, 13.522], [5.451, 4.03, 9.087], [3.152, 0.205, 11.082], [8.108, 6.843, 10.987], [1.117, 7.121, 6.897], [4.314, 1.234, 11.642], [1.428, 1.684, 5.302], [7.371, 4.934, 5.055], [9.78, 4.975, 8.149], [2.925, 3.814, 16.189], [6.162, 5.963, 5.544], [6.855, 2.518, 5.907], [9.676, 9.382, 6.45], [8.59, 4.231, 7.323], [10.389, 1.69, 5.871], [5.325, 8.284, 9.046], [3.717, 4.89, 7.376], [0.492, 8.458, 6.205], [6.702, 8.474, 14.116], [9.273, 5.049, 9.662], [5.942, 2.49, 9.232], [7.707, 8.398, 11.154], [3.013, 9.364, 23.7], [1.369, 6.56, 19.282], [9.831, 10.637, 20.085], [2.714, 9.138, 15.426], [1.264, 2.963, 23.27], [1.265, 8.212, 23.267], [0.276, 3.172, 17.222], [6.516, 6.923, 23.636], [4.675, 9.861, 18.465], [3.014, 5.548, 22.169], [4.765, 8.211, 23.268], [6.757, 8.401, 19.986], [7.009, 9.796, 15.03], [3.905, 3.08, 19.39], [6.516, 5.138, 19.971], [-0.482, 0.299, 22.169], [0.058, 8.271, 19.352], [1.106, 4.328, 18.894], [-0.488, 4.114, 23.693], [4.763, 9.679, 21.88], [1.928, 2.846, 19.883], [6.114, 10.269, 16.849], [4.757, 4.936, 18.87], [8.599, 7.788, 19.725], [4.818, 1.23, 19.343], [6.501, 4.91, 17.435], [-0.485, 6.924, 23.636], [3.016, 1.674, 23.642], [1.265, 4.428, 21.878], [6.454, 6.83, 16.859], [3.218, 8.449, 17.257], [8.267, 9.682, 21.876], [1.267, 1.701, 21.688], [8.268, 6.953, 21.682], [8.264, 2.961, 23.262], [-0.485, 9.366, 23.694], [8.197, 1.004, 19.211], [6.512, 4.112, 23.689], [4.761, 1.7, 21.682], [6.516, 1.672, 23.633], [8.257, 4.765, 18.601], [1.228, 10.004, 19.414], [4.764, 6.95, 21.684], [6.499, 0.596, 20.183], [4.763, 2.962, 23.263], [8.264, 4.431, 21.875], [8.27, 1.703, 21.68], [-0.486, 5.547, 22.168], [1.267, 6.95, 21.684], [6.515, 0.296, 22.167], [2.664, 8.363, 19.534], [3.015, 4.115, 23.695], [4.844, 6.929, 18.37], [6.514, 5.548, 22.167], [3.015, 0.297, 22.173], [9.662, 5.871, 19.873], [7.97, 10.131, 17.851], [1.93, 6.933, 17.464], [6.144, 1.62, 17.91], [5.235, 8.41, 16.466], [1.267, 9.676, 21.876], [8.266, 8.214, 23.264], [2.903, 0.63, 20.105], [3.014, 6.923, 23.639], [-0.485, 1.673, 23.639], [4.762, 4.429, 21.873], [3.09, 5.599, 20.048], [6.515, 9.364, 23.693], [8.779, 2.844, 18.791], [0.228, 1.583, 16.046], [9.31, 4.537, 16.948], [8.076, 6.962, 17.988], [0.874, 1.694, 18.804], [2.488, 1.085, 14.032], [1.42, 4.378, 16.051], [2.047, 0.732, 16.043], [3.993, 4.711, 16.977], [6.464, 2.983, 15.089], [4.415, 5.872, 12.199], [7.148, 7.122, 14.977], [0.844, 3.979, 11.311], [4.841, 8.242, 19.934], [5.176, 8.332, 13.638], [4.176, 9.997, 14.252], [4.619, 0.592, 15.829], [1.838, 9.945, 17.593], [9.733, 0.59, 13.546], [-0.051, 6.589, 14.983]]}, "run_times": ["melt and quench of 2 cells with the learned potential PET-MAD, 64 runs (160 atoms): 2,066 to 4,854 s each on 4 vCPUs (AMD EPYC, Intel Xeon).", "r²SCAN relaxation, 127 runs (160 atoms): 124 to 1,353 s each on 16 vCPUs (AMD EPYC, Intel Xeon).", "HSE06 single point, 4 runs (160 atoms): 469 to 1,361 s each on 16 vCPUs (AMD EPYC, Intel Xeon)."]}